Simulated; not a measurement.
{"formula": "BaCa2MoN4", "space_group": "Pmn2_1", "property": "effective masses", "method": {"name": "r²SCAN without spin–orbit coupling or phonons, as the bare bands' conductivity masses, averaged over each edge's carriers at 300 K", "program": "The DFT code and BoltzTraP2 26.3.1", "known_error": "In our tests against HSE06 with spin–orbit coupling, r²SCAN's mean masses were 8% off for the electrons of 12 semiconductors and 13% off for the holes of nine, which were mostly too light."}, "notes": ["A carrier's mass is the harmonic mean over directions.", "The distance to the next band is the least at one k-point, among the states within 0.1 eV of the edge.", "Coordinates of k are in the reciprocal axes of the conventional cell.", "The remaining notes are on the crystal's structure and ground state.", "The gap in r²SCAN is typically 20 to 30% too narrow, by our tests."], "structure": {"cell": {"a": 7.934, "b": 6.324, "c": 5.848}, "sites": [["Ba", "2a", 0, 0.1522, 0], ["Ca", "4b", 0.2448, 0.329, 0.489], ["Mo", "2a", 0, 0.8058, 0.4738], ["N", "2a", 0, 0.1014, 0.5115], ["N", "2a", 0, 0.7646, 0.1591], ["N", "4b", 0.1949, 0.6817, 0.5938]], "relaxed_in": "r²SCAN", "starting_structure": "a calculated one from the Alexandria database"}, "values": {"electron_mass_mₑ": 1.9, "electron_masses_by_direction_mₑ": {"along b": 1.3, "along c": 1.7, "along a": 5.3}, "electron_density_of_states_mass_mₑ": 2.3, "effective_density_of_conduction_states_at_300_K_per_cm3": 8.8e+19, "conduction_bottom_at": "zone-boundary point k = (0, 0.5, 0)", "distance_to_the_next_conduction_band_eV": 0.05, "hole_mass_mₑ": 2.2, "hole_masses_by_direction_mₑ": {"along a": 0.96, "along c": 4.3, "along b": 10}, "hole_density_of_states_mass_mₑ": 4.0, "effective_density_of_valence_states_at_300_K_per_cm3": 2e+20, "valence_top_at": "zone-boundary point k = (0, 0.5, 0)", "distance_to_the_next_valence_band_eV": 0.01}, "ground_state": {"method": "r²SCAN", "program": "dft", "energy_above_hull_meV_per_atom": 58, "magnetic_order": "none"}, "notes_on_the_results": {"notes": ["The remaining notes are on the crystal's structure and ground state.", "The crystal lies 58 meV per atom above another structure of this formula, one built by analogy with a form of BaCa₂WN₄, in space group Pbca."]}, "run_times": {"this_property": ["r²SCAN single point with band energies, 5 runs (16 atoms, 36 k-points): from 12 s (bands at 45 k-points) to 31 s (bands at 320 k-points) on 16 vCPUs (AMD EPYC), summing to 1.9 min.", "BoltzTraP2, band interpolation and Boltzmann transport (16 atoms, 10 bands, 506 irreducible k-points): 6 s on 4 vCPUs (Intel Xeon).", "Together these used 30 vCPU-minutes."]}}